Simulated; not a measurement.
{"formula": "Ba2La2O5", "space_group": "Pnma", "property": "large polarons", "method": {"name": "r²SCAN, by Fröhlich's model and Feynman's solution of it, from the band masses, the Born charges and the vibrations at Γ", "program": "dft", "known_error": "In our tests on six simple semiconductors and halides, the electrons' coupling lay within 20% of the value that follows from measurements in five (listed by Devreese, arXiv:cond-mat/0004497) and was half of it in CuCl (whose measured phonon we took from memory), and holes, edges of d or f bands and compounds of Pb, Bi or Po weren't tested."}, "notes": ["Masses are in electron masses, at the polar phonons' energy from each band edge, and α is the Fröhlich coupling. The model leaves out short-range forces, which can trap a carrier whatever its α.", "Here k is in the reciprocal vectors of the cell that is given.", "The remaining notes are on the crystal's structure and ground state.", "The gap in r²SCAN is typically 20 to 30% too narrow, by our tests."], "caution": "The crystal's structure or ground state is in some doubt; see the notes after the results.", "structure": {"cell": {"a": 6.579, "b": 17.229, "c": 6.58}, "sites": [["Ba", "8d", 0.0437, 0.1115, 0.4847], ["La", "4a", 0, 0, 0], ["La", "4c", 0.0596, 0.25, 0.9545], ["O", "4c", 0.4094, 0.25, 0.8643], ["O", "8d", 0.0501, 0.6396, 0.8991], ["O", "8d", 0.2044, 0.5255, 0.2956]], "relaxed_in": "r²SCAN", "starting_structure": "a calculated one from the Alexandria database"}, "values": {"electron_frohlich_coupling": 2.77, "electron_polaron_binding_meV": 148, "electron_polaron_mass_m_e": 1.0, "hole_frohlich_coupling": null, "hole_polaron_binding_meV": null, "hole_polaron_mass_m_e": null, "mean_longitudinal_polar_phonon_meV": 51}, "ground_state": {"method": "r²SCAN", "program": "dft", "energy_above_hull_meV_per_atom": 70, "magnetic_order": "none"}, "notes_on_the_results": {"notes": ["ε∞ is 3.83 and ε₀ is 22.0, and 1/ε∞ − 1/ε₀, as a mean over directions, is 0.216. The longitudinal polar modes that screen most lie between 33 and 67 meV.", "Electrons, at Γ: the conductivity mass is 0.58, and α uses ⟨√m⟩² = 0.58. Summed over the polar modes, α is 2.77, and with a mean phonon of 51 meV the length √(ħ/2mω) is 11.3 Å. The polaron is bound by 148 meV, and its mass is 1.0.", "Holes, at the zone-boundary point k = (0.5, 0, 0.5): their bands are flat in some direction, so they have no mass, and the model doesn't apply.", "The remaining notes are on the crystal's structure and ground state.", "Another structure of this formula, one built by analogy in space group Pbam, lies 12 meV per atom below the crystal."]}, "run_times": {"this_property": ["r²SCAN DFPT Γ-point phonons, permittivity and Born charges with their ground state (36 atoms, 18 k-points, further k-points of its own for the field's response): 5.1 min on 16 vCPUs (AMD EPYC).", "r²SCAN single point with band energies, 2 runs (36 atoms, 18 k-points, bands at 56 k-points): 37 to 41 s each on 16 vCPUs (AMD EPYC).", "Together these used 1.7 vCPU-hours."]}}